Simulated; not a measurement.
{"formula": "SrPtWO6", "space_group": "P312", "property": "band gap", "method": {"name": "HSE06, without phonons or spin–orbit coupling, but for the values that name the coupling", "program": "dft", "known_error": "We have no test on such crystals, and in our tests on nine compounds of Pd, Pt or Ir without moments, none an oxide, fluoride or chloride, HSE06 missed the measured gap by 0.3 eV on average, either way."}, "notes": ["If this gap lies between the filled and the empty d levels of Pt, excitations within that shell can absorb light far below it.", "HSE06's band edges were sought on its k-mesh, at points where the ground state's bands lie at or near their edges, and where its own levels pointed to a narrower gap. So a place that symmetry doesn't fix is usually taken from those bands, and is only rough.", "The change that spin–orbit coupling makes to the gap is from HSE06 made self-consistent with it.", "Coordinates of k are in the reciprocal axes of the conventional cell."], "values": {"band_gap_eV": 3.42, "gap_type": "indirect", "valence_top_at": "near k = (0.66, −0.33, 0.03)", "conduction_bottom_at": "near k = (0.66, −0.33, 0.43)", "least_direct_gap_eV": 3.48, "least_direct_gap_at": "near k = (0.66, −0.33, 0.07)", "band_gap_with_spin_orbit_eV": 3.14, "gap_type_with_spin_orbit": "direct, or nearly so", "least_direct_gap_with_spin_orbit_eV": 3.14}, "structure": {"cell": {"a": 5.254, "c": 5.322}, "sites": [["Sr", "1a", 0, 0, 0], ["Pt", "1d", "1/3", "2/3", 0.5], ["W", "1f", "2/3", "1/3", 0.5], ["O", "6l", 0.3813, 0.0127, 0.2984]], "relaxed_in": "r²SCAN", "starting_structure": "a calculated one from the Alexandria database"}, "ground_state": {"method": "r²SCAN", "program": "dft", "energy_above_hull_meV_per_atom": 115, "band_gap_eV": 2.22, "band_gap_with_spin_orbit_eV": 1.96, "magnetic_order": "none"}, "run_times": {"this_property": ["HSE06 single point with band energies, 2 runs (9 atoms): 17 s (4×4×4 k-mesh, bands at 4 k-points) and 23 s (81 k-points, bands at 7 k-points) on 16 vCPUs (AMD EPYC).", "HSE06+SOC single point with band energies (9 atoms, 4×4×4 k-mesh, bands at 4 k-points): 2.5 min on 16 vCPUs (AMD EPYC).", "Together these used 50 vCPU-minutes."]}}